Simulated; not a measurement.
{"formula": "HfZr5N3", "space_group": "Cmmm", "property": "surface energy and work function", "of": {"face": "(1 3 0)", "terminations": ["HfZr2, with 3 N at 1.10 Å beneath it as cut", "3 Zr, with 3 N at 1.10 Å beneath it as cut"]}, "method": {"name": "r²SCAN on a slab", "program": "dft", "known_error": "In our r²SCAN tests, work functions were 0.2 eV too low on average and up to 0.7 (37 faces of 16 crystals), and five elements' mean surface energies within 21% of measurement; compounds' are untested."}, "notes": ["The surface stress is rough: in our test on one face of a metal, it went from 0.8 to 1.9 N/m with the mesh and the thickness.", "The cut breaks 30.0 Zr–Zr (3.20 to 3.21 Å), 15.0 Hf–Zr (3.19 to 3.21 Å), 9.4 Zr–N (2.26 to 2.27 Å) and 1.9 Hf–N (2.25 Å) bonds per nm², for the two new faces together.", "The slab's two sides differ, so its energy and stress are their means, and any pair of numbers is in the order of the terminations.", "The slab is bare and stoichiometric. A learned potential (PET-OMat) chose its cut and starting positions, from which r²SCAN relaxed it, with its middle held. A reconstruction may have been missed, and no other thickness was tried.", "The values leave out spin–orbit coupling."], "values": {"mean_surface_energy_J_per_m2": 2.67, "work_function_eV": [3.45, 3.39], "mean_tensile_surface_stress_averaged_over_directions_N_per_m": 3.0, "outer_atoms_move_out_from_slab_middle_A": [{"Hf": -0.3, "Zr": -0.27}, {"Zr": -0.27}]}, "structure": {"cell": {"a": 7.662, "b": 22.836, "c": 3.294}, "sites": [["Hf", "4i", 0, 0.0984, 0], ["Zr", "4h", 0.2039, 0, 0.5], ["Zr", "4i", 0, 0.2341, 0], ["Zr", "4i", 0, 0.4321, 0], ["Zr", "8q", 0.2038, 0.3336, 0.5], ["N", "2a", 0, 0, 0], ["N", "2c", 0.5, 0, 0.5], ["N", "4i", 0, 0.333, 0], ["N", "4j", 0, 0.1646, 0.5]], "relaxed_in": "r²SCAN", "starting_structure": "a calculated one from the Alexandria database", "slab": {"atoms": 36, "thickness_A": 10.8, "surface_cell": {"a": 3.29, "b": 16.2, "gamma": 90.0}}}, "ground_state": {"method": "r²SCAN", "program": "dft", "energy_above_hull_meV_per_atom": 2, "magnetic_order": "none"}, "notes_on_the_results": {"notes": ["Another cut of this face gives 2.35 J/m²."]}, "run_times": {"this_property": ["The learned potential PET-OMat, first guess at the structure, which DFT may not use (18 atoms): 13 s on 4 vCPUs (AMD EPYC).", "The learned potential PET-OMat, screening and relaxations of candidate slabs, 4 runs: from 25 s (at most 112 atoms, 1 face) to 5.3 min (at most 112 atoms, 14 faces) on 16 vCPUs, summing to 9.2 min.", "r²SCAN relaxation in a fixed cell, 4 runs (cell with vacuum): from 16 s (18 atoms, 55 k-points, 6 steps) to 2.6 min (72 atoms, 18 k-points, 8 steps) on 16 vCPUs (AMD EPYC), summing to 6.7 min.", "r²SCAN relaxation in a fixed cell (36 atoms, 33 k-points, cell with vacuum, 8 steps): 6 s on one H100 GPU.", "r²SCAN single point, 6 runs: from 24 s (18 atoms, 136 k-points, cell with vacuum) to 2.3 min (72 atoms, 36 k-points, cell with vacuum) on 16 vCPUs (AMD EPYC), summing to 7.5 min.", "r²SCAN single point, 4 runs: from 2.7 min (18 atoms, 765 k-points) to 7.2 min (36 atoms, 459 k-points) on 4 vCPUs (Intel Xeon), summing to 16 min.", "Together these used 7.3 vCPU-hours and 6 s of an H100.", "These runs were for 5 cuts of its faces together."]}}